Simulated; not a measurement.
{"formula": "BaBiBSe4", "space_group": "P2_1/m", "property": "relaxed structure and formation energy", "method": {"name": "r²SCAN+rVV10", "program": "dft"}, "notes": ["A learned potential took the relaxation's first steps, and DFT finished it. No distortion of lower symmetry was looked for, except any that an order of spins or orbitals brings, so the crystal may be unstable against one.", "The values with spin–orbit coupling rest on a further run, with no atom moved. All the others leave it out. In our tests on four compounds of Pb, formation energies lay 0.12 eV per atom below measured enthalpies on average without the coupling, and 0.03 below with it.", "The hull is built from a list of measured and predicted phases of these elements, in the same method. Most of those were relaxed by a learned potential and then loosely by DFT, which in a few left the potential's cell as it was.", "Without spin–orbit coupling, which lowers free atoms of Tl, Pb, Bi and Po, the cohesive energy is too high.", "A label such as Se1 counts that element's sites, in the structure's order.", "Our list of phases has no other structure of this formula, so none was compared.", "Without spin–orbit coupling, the gap in r²SCAN+rVV10 of a compound of Pb, Bi or Po can be far wider than the real one, as it is in PbTe and Bi₂Te₃.", "With spin–orbit coupling a gap in r²SCAN+rVV10 is usually too narrow, so it needn't be nearer the real one than the gap without."], "values": {"formation_energy_eV_per_atom": -0.912, "energy_above_hull_meV_per_atom": 42, "cohesive_energy_eV_per_atom": 4.04, "band_gap_eV": 1.45, "gap_is_direct": false, "least_direct_gap_eV": 1.52, "density_g_per_cm3": 6.16, "volume_Å3_per_atom": 25.9, "magnetic_order": "none", "formation_energy_with_spin_orbit_eV_per_atom": -0.871, "band_gap_with_spin_orbit_eV": 1.11, "least_direct_gap_with_spin_orbit_eV": 1.23, "dimensions_of_bonding": 3, "is_polar": false, "nearest_neighbours_Å": {"B–Se": 2.05, "Bi–Se": 2.82, "Ba–Se": 3.25}, "neighbours": {"Ba": "8 Se at 3.25 to 3.46 Å", "Bi": "8 Se at 2.82 to 3.49 Å [1 more Se at 3.98 Å]", "B": "4 Se (2 at 2.05, 1 at 2.08 and 1 at 2.10 Å)", "Se1": "1 B at 2.08 Å, 3 Bi (1 at 2.82 and 2 at 3.49 Å) and 1 Ba at 3.25 Å", "Se2": "1 B at 2.10 Å, 1 Bi at 2.93 Å and 3 Ba (1 at 3.28 and 2 at 3.46 Å)", "Se3": "1 B at 2.05 Å, 2 Bi at 2.96 and 3.16 Å and 2 Ba at 3.31 and 3.35 Å"}, "shortest_distances_of_other_pairs_Å": {"Bi–B": 3.47, "Ba–B": 3.82}, "lowest_mixture_of_other_formulas": [{"formula": "BaB2Se4", "space_group": "Cc", "share_of_atoms": 0.5, "formation_energy_eV_per_atom": -0.868, "structure_is_by_analogy": true}, {"formula": "BaBi2Se4", "space_group": "P-6", "share_of_atoms": 0.5, "formation_energy_eV_per_atom": -1.04, "structure_is_by_analogy": true}], "energy_above_that_mixture_meV_per_atom": 42}, "structure": {"cell": {"a": 6.606, "b": 6.713, "c": 8.621, "beta": 108.46}, "sites": [["Ba", "2e", 0.2136, 0.25, 0.4286], ["Bi", "2e", 0.2605, 0.25, 0.9582], ["B", "2e", 0.707, 0.25, 0.8086], ["Se", "2e", 0.8906, 0.25, 0.0549], ["Se", "2e", 0.8985, 0.25, 0.6555], ["Se", "4f", 0.4911, 0.5062, 0.2372]], "relaxed_in": "r²SCAN+rVV10", "before_relaxation": {"source": "a calculated one from the Alexandria database", "space_group": "P2_1/m", "cell": {"a": 6.761, "b": 6.778, "c": 8.706, "beta": 107.91}, "sites": [["Ba", "2e", 0.2177, 0.25, 0.4308], ["Bi", "2e", 0.2564, 0.25, 0.9575], ["B", "2e", 0.7118, 0.25, 0.8114], ["Se", "2e", 0.8916, 0.25, 0.0547], ["Se", "2e", 0.8999, 0.25, 0.6577], ["Se", "4f", 0.4838, 0.5085, 0.2336]]}}, "notes_on_the_results": {"notes": ["Through its 8 Se, Ba shares faces with 2 Bi, edges with 4 Ba, 2 Bi and 3 B, and corners with 2 Ba, 4 Bi and 2 B. Through its 8 Se, Bi shares faces with 2 Ba, edges with 2 Ba, 4 Bi and 4 B, and corners with 4 Ba and 2 Bi. Through its 4 Se, B shares edges with 3 Ba and 4 Bi, and corners with 2 Ba.", "The formation energy is relative to bcc Ba, rhombohedral Bi, α-rhombohedral B and trigonal Se.", "No moments survive from a start with parallel spins.", "The band gap is indirect, from the zone-boundary point k = (0.5, 0, −0.5) to a point near k = (0, 0.38, 0.5). The least direct gap lies at the zone-boundary point k = (0.5, 0, −0.5). Here k is in the reciprocal axes of the conventional cell."], "on_the_method": {"known_error": "On compounds with a large volume per atom in our tests, it missed measured formation enthalpies by 0.06 eV per atom and volumes by 1.7% on average. Its competing phases and elements may have used any of our builds. Put on one zero, their energies agreed within 0.13 meV per atom in nine of ten, but about one magnetic run in fifty ended in another state."}}, "run_times": {"relaxation_and_ground_state": ["The learned potential PET-MAD, first guess at the structure, which DFT may not use (14 atoms): 12 s on 4 vCPUs (AMD EPYC).", "r²SCAN+rVV10 single point, 2 runs (14 atoms): 12 s (3×3×3 k-mesh) and 23 s (24 k-points, spin-polarised) on 4 vCPUs (AMD EPYC).", "r²SCAN+rVV10 single point (14 atoms, 120 k-points): 12 s on 16 vCPUs (AMD EPYC).", "r²SCAN+rVV10 relaxation (14 atoms, 24 k-points, 8 steps): 13 s on 16 vCPUs (AMD EPYC).", "r²SCAN+rVV10 single point with band energies, 2 runs (14 atoms, 24 k-points): 8 s (bands at 67 k-points) and 15 s (bands at 85 k-points) on 16 vCPUs (AMD EPYC).", "r²SCAN+rVV10 single point with band energies (14 atoms, 24 k-points, bands at 17 k-points): 21 s on 4 vCPUs (AMD EPYC).", "r²SCAN+rVV10+SOC single point with band energies, 2 runs (14 atoms, 3×3×3 k-mesh): 18 s (bands at 13 k-points) and 25 s (with a search for the band edges over many further k-points) on 16 vCPUs (AMD EPYC).", "Together these used 29 vCPU-minutes."]}}